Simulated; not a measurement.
{"material": "amorphous SiO₂/largely crystalline HfO₂ with an oxide layer of 75% Sn and 25% La", "family": "dipole layers between amorphous silica and largely crystalline hafnia", "design": {"dopant": "Sn", "codopant": "La", "share": 25}, "added_cations_1e14_per_cm2": {"La": 1.81, "Sn": 5.44}, "method": "Learned potentials made this structure. NEP89 quenched the two films, and PET-MAD relaxed them, and then, with every mass set to 25 u, melted the middle of the stack at 5000 K, held it at 3200 K for 4.5 ps, cooled it to 1400 K in 9 ps and then to 100 K, and relaxed it. r²SCAN at 500 eV (PAW, Γ point, dipole correction) then relaxed it for up to 12 steps, towards 0.12 eV/Å. Atoms tagged 0 stayed where the potentials put them, and those tagged 2 moved as one body. The undoped stacks' and crystalline oxides' values were calculated beforehand in the DFT code, with the same PAW files. A threshold shift is the vacuum step of a blank, which is the same stack with a layer of HfO₂, less this stack's.", "check_against_measurements": "This method missed its check: for six elements, differences between mean shifts were 0.32 V off, where 0.25 was allowed and predicting no change gives 0.44. That supports a large change's direction, and not its size. The other quantities are unchecked. No measured shift was compared for Sn.", "limits": "There is no silicon channel, gate metal or fixed charge, and the layer was put at the interface by hand. The potentials have no explicit long-range electrostatics. PET-MAD's energies favour large dipoles more than r²SCAN's do, so it probably exaggerates differences between layers. The slab's free faces can set its gap. The melt's height is fixed by an assumed volume for each oxide, which the added thickness mostly repeats.", "note": "This is one small glass. Its step scatters from glass to glass by 0.6 to 1.2 V, depending on the layer, so only the mean of many is a prediction. A state's shares are as the DFT code divides it among the atoms, and another division would give other shares.", "zero_of_the_shifts": "The blank only adds HfO₂ to HfO₂, which should shift nothing, yet its vacuum step lies 0.26 ± 0.05 V from that of the stack with no layer, for an unknown cause. So the zero of these shifts is unsure by about that much, and those from the blank were mostly more negative than the measured ones. This layer's mean shift is negative from the blank and positive from the stack with no layer, so the calculation doesn't show which way it moves a threshold.", "threshold_shift_of_all_cells_V": {"mean": -0.218, "standard_error": 0.074, "cells": 124, "mean_from_the_stack_with_no_layer": 0.048}, "r2SCAN": {"vacuum_step_hafnia_less_silica_eV": 1.038, "slab_gap_eV": 1.921, "highest_filled_state_shares": {"O": 0.96, "Si": 0.0, "Hf": 0.04, "Sn": 0.0, "La": 0.0}, "lowest_empty_state_shares": {"O": 0.6, "Si": 0.03, "Hf": 0.02, "Sn": 0.34, "La": 0.01}, "threshold_shift_V": -2.645, "largest_force_left_eV_per_angstrom": 0.105, "dopants": {"La": {"effective_coordination_number": 5.19, "oxygen_bond_angstrom": 2.467, "share_of_its_oxygens_on_Si": 0.08, "share_of_its_oxygens_on_Hf": 0.92}, "Sn": {"effective_coordination_number": 5.13, "oxygen_bond_angstrom": 2.035, "share_of_its_oxygens_on_Si": 0.26, "share_of_its_oxygens_on_Hf": 0.7}}, "Si_O_Si_bridges": 44, "oxygens_on_one_Si": 7, "O_O_bonds": 0}, "structure_from_the_learned_potentials": {"cell_angstrom": [10.5, 10.5, 29.0], "elements": "O O O Si O Si O Si O O O Si Si O Si O Si O O Si O O O Si Si O O O Si Si O Si O Si O Si O Si O Si O O Si O Si O O O O Si O O O O O O O O O O Si O Si O Si O O O O O Si O Hf Hf O Hf O O O O O O Hf O Hf Hf O Hf O Hf O O O O O Hf Hf Hf O O Hf O Hf O O O O Hf Hf O O O Hf O O O Hf O O Hf O O O Hf O O O O O O Hf O Hf O O O Hf O O Hf O O Hf O O O O O Sn Sn O O Sn O O O Sn O Sn La La O O O O O Sn", "tags": "11101001101000111110100100000011100101010110010010110101001111001000111022211212212212111122111211121212112121212212112221222121211121221212122111111111111111111111111", "positions_angstrom": [[2.524, 5.981, 9.889], [3.214, 9.977, 14.588], [4.613, 0.019, 9.67], [3.048, 6.274, 8.383], [5.653, 5.791, 9.704], [3.704, 4.766, 5.918], [3.866, 1.414, 7.428], [3.308, 0.596, 13.46], [0.432, 8.568, 11.93], [5.513, 8.206, 5.303], [8.542, 4.819, 12.703], [8.765, 9.824, 6.236], [5.03, 0.634, 8.245], [2.208, 0.648, 5.479], [3.585, 9.778, 10.716], [6.603, 8.89, 12.798], [5.63, 7.222, 8.92], [8.513, 8.204, 11.001], [8.572, 1.507, 9.712], [8.962, 6.721, 6.427], [4.305, 1.761, 14.045], [8.94, 5.704, 7.707], [10.147, 10.12, 5.392], [2.9, 6.67, 11.332], [7.987, 1.631, 8.223], [7.657, 6.452, 5.457], [0.04, 3.918, 8.864], [5.44, 9.821, 7.354], [5.764, 9.775, 5.747], [8.961, 4.293, 8.503], [3.988, 0.006, 12.099], [6.966, 8.123, 11.42], [0.894, 1.502, 8.807], [3.611, 1.467, 5.828], [2.461, 5.691, 5.315], [5.581, 5.546, 11.306], [8.666, 0.412, 7.426], [9.001, 1.484, 11.236], [1.766, 6.825, 7.562], [0.988, 10.379, 8.987], [6.324, 6.992, 7.501], [8.282, 4.317, 10.01], [1.453, 2.644, 12.196], [6.371, 1.542, 8.295], [6.106, 6.777, 5.895], [9.142, 0.068, 11.935], [8.414, 3.063, 7.573], [5.112, 5.533, 5.492], [2.167, 10.128, 10.034], [1.471, 6.856, 5.953], [6.205, 8.314, 9.984], [10.171, 9.764, 9.687], [4.819, 0.511, 5.152], [8.444, 6.146, 15.392], [8.879, 8.308, 6.832], [6.184, 4.094, 11.62], [3.632, 4.993, 7.538], [3.628, 3.132, 5.506], [3.495, 8.19, 11.092], [10.479, 2.293, 11.203], [9.74, 9.226, 11.153], [6.672, 6.595, 11.942], [1.202, 9.896, 5.898], [1.726, 8.403, 5.418], [7.798, 3.981, 11.542], [1.096, 9.805, 7.502], [4.09, 7.516, 8.582], [7.354, 10.024, 5.419], [7.991, 2.417, 12.034], [2.07, 3.112, 10.713], [0.809, 2.8, 9.72], [10.402, 6.494, 5.685], [4.133, 9.408, 23.414], [9.39, 9.403, 23.427], [5.28, 0.655, 23.849], [1.89, 5.696, 18.952], [1.184, 4.313, 20.134], [0.354, 2.403, 22.03], [9.499, 7.977, 17.04], [5.605, 5.907, 22.03], [5.276, 4.158, 23.844], [10.409, 2.108, 18.046], [4.129, 5.904, 23.414], [8.136, 2.403, 21.844], [5.349, 8.409, 17.328], [1.471, 0.655, 22.312], [5.39, 0.901, 16.422], [4.782, 5.386, 16.378], [0.931, 8.73, 14.715], [8.8, 2.399, 16.882], [0.356, 9.405, 22.031], [8.131, 5.906, 21.843], [1.205, 3.753, 13.255], [6.708, 4.476, 20.124], [8.999, 8.25, 14.006], [1.466, 7.654, 22.308], [7.639, 9.422, 19.793], [5.659, 1.211, 18.509], [6.923, 7.546, 20.205], [2.84, 0.66, 23.787], [2.527, 8.671, 16.044], [0.033, 7.649, 23.842], [5.614, 6.024, 19.532], [5.275, 7.655, 23.845], [3.577, 9.518, 17.553], [6.538, 8.776, 15.618], [8.094, 0.655, 23.805], [3.367, 9.364, 19.789], [4.13, 2.404, 23.416], [8.777, 0.526, 15.729], [2.879, 5.901, 21.825], [3.308, 4.339, 15.393], [1.467, 4.153, 22.309], [2.885, 9.416, 21.827], [4.089, 7.386, 15.977], [5.611, 9.408, 22.035], [1.609, 1.185, 17.837], [5.412, 3.608, 16.792], [2.836, 4.156, 23.783], [9.388, 2.4, 23.426], [0.351, 5.902, 22.026], [10.245, 6.39, 18.894], [8.091, 7.656, 23.8], [6.721, 4.156, 22.326], [0.033, 4.152, 23.844], [6.131, 6.501, 17.608], [2.883, 2.403, 21.826], [7.391, 2.65, 15.125], [2.837, 7.657, 23.777], [7.426, 2.121, 18.187], [0.421, 8.496, 18.667], [1.641, 7.385, 17.369], [9.385, 5.901, 23.425], [6.118, 5.63, 14.652], [8.09, 4.154, 23.8], [8.14, 9.413, 21.844], [9.941, 5.934, 16.88], [0.037, 0.652, 23.847], [3.884, 5.383, 18.489], [6.725, 0.656, 22.329], [6.893, 0.665, 20.265], [5.61, 2.405, 22.036], [6.72, 7.656, 22.327], [8.771, 4.439, 17.631], [9.795, 3.658, 15.394], [4.417, 0.426, 19.891], [6.494, 9.818, 18.148], [9.432, 9.611, 19.221], [0.358, 7.29, 13.468], [1.31, 4.036, 15.272], [1.911, 2.119, 15.884], [0.887, 9.947, 16.943], [7.993, 4.403, 14.601], [1.922, 1.253, 12.823], [1.792, 6.435, 12.437], [1.141, 4.766, 17.242], [4.001, 2.388, 16.021], [1.595, 10.307, 19.383], [9.777, 9.363, 15.681], [6.578, 0.512, 14.559], [9.143, 4.266, 19.862], [4.594, 7.877, 19.254], [4.144, 5.783, 11.917], [0.587, 5.99, 14.971], [3.518, 1.938, 17.968], [1.743, 7.653, 20.054], [7.132, 7.401, 14.361]]}, "structure_after_r2SCAN": {"cell_angstrom": [10.5, 10.5, 29.0], "elements": "O O O Si O Si O Si O O O Si Si O Si O Si O O Si O O O Si Si O O O Si Si O Si O Si O Si O Si O Si O O Si O Si O O O O Si O O O O O O O O O O Si O Si O Si O O O O O Si O Hf Hf O Hf O O O O O O Hf O Hf Hf O Hf O Hf O O O O O Hf Hf Hf O O Hf O Hf O O O O Hf Hf O O O Hf O O O Hf O O Hf O O O Hf O O O O O O Hf O Hf O O O Hf O O Hf O O Hf O O O O O Sn Sn O O Sn O O O Sn O Sn La La O O O O O Sn", "tags": "11101001101000111110100100000011100101010110010010110101001111001000111022211212212212111122111211121212112121212212112221222121211121221212122111111111111111111111111", "positions_angstrom": [[2.536, 6.01, 9.892], [3.33, 10.24, 14.548], [4.618, 0.029, 9.658], [3.048, 6.274, 8.383], [5.636, 5.792, 9.69], [3.704, 4.766, 5.918], [3.866, 1.414, 7.428], [3.361, 0.812, 13.386], [0.472, 8.637, 11.789], [5.513, 8.206, 5.303], [8.582, 4.918, 12.633], [8.765, 9.824, 6.236], [5.03, 0.634, 8.245], [2.208, 0.648, 5.479], [3.586, 9.823, 10.717], [6.614, 8.99, 12.694], [5.627, 7.221, 8.918], [8.523, 8.261, 10.928], [8.586, 1.547, 9.701], [8.962, 6.721, 6.427], [4.338, 2.029, 13.865], [8.94, 5.704, 7.707], [10.147, 10.12, 5.392], [2.928, 6.724, 11.327], [7.987, 1.631, 8.223], [7.657, 6.452, 5.457], [0.04, 3.918, 8.864], [5.44, 9.821, 7.354], [5.764, 9.775, 5.747], [8.961, 4.293, 8.503], [3.985, 0.123, 12.047], [6.976, 8.173, 11.355], [0.937, 1.532, 8.774], [3.611, 1.467, 5.828], [2.461, 5.691, 5.315], [5.596, 5.584, 11.304], [8.666, 0.412, 7.426], [9.029, 1.551, 11.223], [1.766, 6.825, 7.562], [1.0, 10.412, 8.975], [6.324, 6.992, 7.501], [8.268, 4.337, 9.986], [1.491, 2.783, 12.159], [6.371, 1.542, 8.295], [6.106, 6.777, 5.895], [9.174, 0.129, 11.897], [8.414, 3.063, 7.573], [5.112, 5.533, 5.492], [2.17, 10.139, 10.014], [1.471, 6.856, 5.953], [6.222, 8.349, 9.913], [10.148, 9.842, 9.625], [4.819, 0.511, 5.152], [8.546, 6.424, 15.269], [8.879, 8.308, 6.832], [6.199, 4.136, 11.631], [3.632, 4.993, 7.538], [3.628, 3.132, 5.506], [3.55, 8.238, 11.084], [10.503, 2.362, 11.172], [9.733, 9.292, 11.091], [6.695, 6.65, 11.858], [1.202, 9.896, 5.898], [1.726, 8.403, 5.418], [7.813, 4.042, 11.539], [1.096, 9.805, 7.502], [4.09, 7.516, 8.582], [7.354, 10.024, 5.419], [8.017, 2.474, 12.023], [2.102, 3.17, 10.653], [0.836, 2.819, 9.699], [10.402, 6.494, 5.685], [4.214, 9.757, 23.243], [9.47, 9.752, 23.256], [5.36, 1.004, 23.677], [1.963, 6.029, 18.849], [1.255, 4.621, 19.978], [0.434, 2.752, 21.859], [9.572, 8.28, 16.885], [5.686, 6.256, 21.858], [5.356, 4.507, 23.673], [10.49, 2.39, 17.909], [4.21, 6.254, 23.243], [8.216, 2.752, 21.672], [5.395, 8.708, 17.22], [1.551, 1.004, 22.141], [5.422, 1.186, 16.262], [4.803, 5.669, 16.33], [1.013, 9.0, 14.546], [8.888, 2.662, 16.74], [0.437, 9.754, 21.86], [8.212, 6.256, 21.672], [1.252, 3.938, 13.157], [6.796, 4.8, 19.956], [9.062, 8.506, 13.892], [1.546, 8.003, 22.137], [7.714, 9.78, 19.634], [5.726, 1.551, 18.36], [6.995, 7.897, 20.02], [2.92, 1.009, 23.616], [2.592, 8.91, 15.925], [0.113, 7.998, 23.671], [5.711, 6.36, 19.431], [5.356, 8.004, 23.674], [3.614, 9.789, 17.409], [6.62, 9.082, 15.524], [8.174, 1.004, 23.634], [3.437, 9.685, 19.651], [4.211, 2.754, 23.245], [8.867, 0.805, 15.556], [2.959, 6.25, 21.654], [3.347, 4.62, 15.268], [1.548, 4.502, 22.138], [2.965, 9.765, 21.656], [4.166, 7.662, 15.83], [5.691, 9.757, 21.864], [1.687, 1.478, 17.697], [5.478, 3.89, 16.636], [2.917, 4.505, 23.612], [9.468, 2.75, 23.255], [0.431, 6.251, 21.855], [10.316, 6.702, 18.77], [8.171, 8.005, 23.629], [6.802, 4.505, 22.154], [0.113, 4.501, 23.673], [6.191, 6.804, 17.471], [2.964, 2.752, 21.655], [7.427, 2.91, 15.015], [2.917, 8.006, 23.606], [7.512, 2.412, 18.026], [0.475, 8.825, 18.525], [1.68, 7.656, 17.239], [9.466, 6.25, 23.254], [6.19, 5.904, 14.564], [8.17, 4.503, 23.628], [8.22, 9.762, 21.673], [10.021, 6.224, 16.794], [0.118, 1.001, 23.676], [3.956, 5.704, 18.337], [6.806, 1.005, 22.158], [6.96, 1.019, 20.087], [5.69, 2.754, 21.865], [6.801, 8.005, 22.155], [8.85, 4.707, 17.481], [9.846, 3.894, 15.24], [4.479, 0.749, 19.71], [6.528, 10.134, 18.008], [9.487, 9.971, 19.001], [0.394, 7.496, 13.412], [1.356, 4.282, 15.184], [1.965, 2.366, 15.717], [0.965, 10.24, 16.782], [8.009, 4.679, 14.559], [1.931, 1.385, 12.777], [1.804, 6.555, 12.412], [1.211, 5.051, 17.137], [4.054, 2.684, 15.858], [1.658, 10.624, 19.233], [9.877, 9.658, 15.533], [6.63, 0.79, 14.445], [9.236, 4.478, 19.738], [4.646, 8.182, 19.128], [4.159, 5.827, 11.911], [0.664, 6.236, 14.9], [3.572, 2.265, 17.804], [1.817, 7.989, 19.892], [7.204, 7.67, 14.332]]}, "run_times": ["melt and quench of 2 cells with the learned potential PET-MAD, 64 runs (167 atoms): 2,199 to 6,487 s each on 4 vCPUs (AMD EPYC, Intel Xeon).", "r²SCAN relaxation, 127 runs (167 atoms): 126 to 1,233 s each on 16 vCPUs (AMD EPYC, Intel Xeon).", "HSE06 single point, 4 runs (167 atoms): 661 to 1,401 s each on 16 vCPUs (AMD EPYC, Intel Xeon)."]}